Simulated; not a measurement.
{"step": "CH3CCHCCH3* → CH3CCHCCH2* + H*", "face": "NiAl(100)", "about": "Part of a network of reactions for the thermal atomic layer deposition of NiAl on itself. The slab was cut from the crystal at rev-vdW-DF2's lattice (a = 2.881 Å), and is 8.6 Å thick, with its lowest 57% of atoms held and Al outermost. In rev-vdW-DF2 its surface energy is 26% above that of the lowest face that was tried, (110), at chemical potentials midway between those of the film's equilibria with its two neighbouring solids. In rev-vdW-DF2's tests of this slab with Cl, CO and an adatom, a finer k-mesh than the energies' moved an energy of adsorption by up to 0.02 eV (1.4%), a wider cell (where the site was the same) by 0.007 eV (0.4%), and more held layers by 0.03 eV (1.9%), where the percentages are of those energies' mean size.", "method": "Plane-wave PAW DFT in our DFT code. rev-vdW-DF2 made the structures and vibrations, from starts that learned potentials proposed, and r²SCAN+rVV10, optB88-vdW and RPBE are single points on those structures. optB88-vdW is close kin to rev-vdW-DF2, so their agreement shows little, and RPBE has no dispersion, so it binds large fragments too weakly. A star marks what is adsorbed. Each fragment is alone in its cell on a clean face, where a film that grows is crowded and rough. Energies are electronic, with no zero-point energy unless they say so. The slab is Al48Ni36, with its lowest 48 atoms held, in a cell of 1.00 nm² by 25 Å, with a dipole correction. Its k-mesh is 2×2 shifted for structures and 3×3 shifted for energies, which are extrapolated from a Gaussian smearing of 0.2 eV. Each energy had a search for lower electronic states. rev-vdW-DF2's also tested for a magnet, and the other methods have spin only where it found one. Wavenumbers are with the slab held still, so by the reduced mass the stretch of a bond to one of its atoms is too low, by up to about half where that atom is much the lighter. Reactants and products are each at their lowest found, and apart, from runs that aren't among those timed here. Atoms count as bonded within 1.22 times the sum of their covalent radii plus 0.1 Å, and hollows of different stacking aren't told apart.", "search": "The learned potential PET-MAD began 18 scans and 40 guesses with the bonds half made, and refined the lowest, which it also tried at 24 other places. Another learned potential climbed from 32 copies of the lowest tops. DFT tried 1 of the lowest paths, and a lower one may exist. Moves between sites and conformers are taken to be faster than the step. One calculator jumped between all these structures, which is the likely cause of any warning on its trajectory's energy.", "known_errors": ["Against 15 barriers of small molecules on Ru, Rh, Ir and NiAl, derived from measurements (three are those of functionals that match molecular beams, one of them RPBE), the mean absolute error was 0.41 eV (46% of the mean size) in rev-vdW-DF2, 0.50 (55%) in r²SCAN+rVV10, 0.35 (39%) in optB88-vdW and 0.16 (18%) in RPBE. On average rev-vdW-DF2 put the 7 from the gas 0.56 eV (77%) too low, the 5 splittings on the surface 0.29 eV (31%) too low and the 3 recombinations 0.28 eV (22%) too high. In rev-vdW-DF2, 29 differences between them of over 0.2 eV (0.87 on average) were 58% off, and 86% had the right sign. So rev-vdW-DF2 missed our pass mark (0.2 eV and 25%, with differences under 50% off and 85% right in sign). RPBE met it. Trends between faces are barely tested. No measured case had a halogen, a precursor or a large ligand, or was on Mo or a silicide.", "A random 162 steps were searched again on PET-MAD alone, about three times as hard and from another seed. In rev-vdW-DF2 its top was over 0.1 eV lower (about 14% of a typical barrier) in 24, and that much higher in 11. Only 10 of the lower ones were converged saddles that lead to the products, and those were at most 0.5 eV lower.", "As a test of the program alone, VASP made r²SCAN+rVV10 single points on the same structures for 1099 steps of smaller fragments without spin. Its barriers differed from our DFT code's by a mean 0.004 eV (0.6% of their mean size), and by at most 0.03."], "outcome": "The top is a saddle that was converged on DFT's forces, with a negative curvature along its mode. DFT relaxations from its two sides gave the structures before and after it. Those could stop at 0.05 eV/Å, so either may be a shelf and no true minimum.", "top_above_the_reactants_eV": {"rev-vdW-DF2": 1.2, "r²SCAN+rVV10": 1.26, "optB88-vdW": 1.2, "RPBE": 1.31, "range": "0.11 eV, 9% of their mean size (0.06 eV without RPBE)"}, "reaction_energy_eV": {"rev-vdW-DF2": 0.12, "r²SCAN+rVV10": 0.18, "optB88-vdW": 0.07, "RPBE": 0.21, "range": "0.14 eV, 97% of their mean size (0.11 eV without RPBE)", "signs": "agree"}, "rates": {"about": "By transition-state theory, at kT/h over the highest in free energy of the top and the two sides, with no tunnelling, diffusion or count of equivalent paths. Where two fragments meet, a constant is per site, and is to be multiplied by both coverages. The adsorbate's atoms vibrate harmonically on a rigid slab, with imaginary modes and those under 50 cm⁻¹ raised to that, which understates the entropy of what is loosely bound.", "°C": [200, 300, 400], "forward": {"rev-vdW-DF2_zero_point_change_to_the_top_eV": -0.17, "rev-vdW-DF2_prefactor_over_the_top_at_300_°C_per_s": "2.9e+12", "log10_rate_constant_per_s": {"rev-vdW-DF2": [1.5, 3.4, 4.8], "r²SCAN+rVV10": [0.8, 2.9, 4.4], "optB88-vdW": [1.4, 3.4, 4.8], "RPBE": [0.3, 2.5, 4.0], "range": [1.2, 0.9, 0.8], "range_without_RPBE": [0.7, 0.5, 0.4]}}, "backward": {"rev-vdW-DF2_zero_point_change_to_the_top_eV": -0.02, "rev-vdW-DF2_prefactor_over_the_top_at_300_°C_per_s": "1.6e+13", "log10_rate_constant_per_s": {"rev-vdW-DF2": [2.0, 4.0, 5.4], "r²SCAN+rVV10": [1.9, 3.9, 5.3], "optB88-vdW": [1.4, 3.5, 5.0], "RPBE": [1.8, 3.8, 5.3], "range": [0.6, 0.5, 0.4], "range_without_RPBE": [0.6, 0.5, 0.4]}}}, "in_rev-vdW-DF2": {"apart": {"CH3CCHCCH3*": "C to 2 Al (×2)", "CH3CCHCCH2*": "C to 1 Al; C to 2 Al (×2)", "H*": "H to 1 Al"}, "along_the_path": {"before": {"eV_against_the_top_on_the_structures_mesh": -1.19, "parting_C9–H10_Å": 1.1, "bonded": "C to 2 Al (×2)"}, "top": {"eV_against_the_top_on_the_structures_mesh": 0.0, "parting_C9–H10_Å": 1.87, "bonded": "C to 2 Al (×2); H to 1 Al"}, "after": {"eV_against_the_top_on_the_structures_mesh": -0.47, "parting_C9–H10_Å": 2.92, "bonded": "C to 2 Al (×2); C to 1 Al; H to 1 Al"}}, "at_the_top": {"bonds_to_the_slab_Å": {"C5–Al(s)": [2.07, 2.2], "C8–Al(s)": [2.04, 2.29], "H10–Al(s)": [1.69]}, "own_bonds_Å": {"C1–C5": 1.52, "C5–C6": 1.41, "C6–C8": 1.45, "C8–C9": 1.41}, "bader_charge_e": -2.52, "bader_charges_e": {"C1": 0.01, "C5": -0.97, "C6": -0.08, "C8": -0.88, "C9": -0.05}, "work_function_eV": {"clean": 4.22, "with_it": 3.75}, "largest_move_of_a_slab_atom_Å": 0.19, "wavenumbers_cm-1": "640i 116 127 159 183 241 246 253 305 347 389 500 523 544 760 870 905 940 975 1002 1034 1163 1228 1254 1341 1365 1405 1416 1428 1445 2888 2904 2945 2954 2985 3076", "structure_Å": "C1 0.00 0.00 2.76; H2 0.83 -0.57 2.31; H3 -0.50 -0.67 3.47; H4 0.44 0.84 3.33; C5 -1.00 0.48 1.71; C6 -1.87 1.49 2.17; H7 -1.57 2.00 3.10; C8 -3.17 1.85 1.66; C9 -3.96 2.72 2.45; H10 -4.37 4.36 1.66; H11 -3.55 3.17 3.36; H12 -5.05 2.67 2.40; Al(s) -1.53 -0.71 0.10; Al(s) -0.06 1.52 0.01; Al(s) -2.45 3.12 -0.10; Al(s) -3.96 0.90 0.03; Al(s) -4.79 4.81 0.08"}}, "run_times": ["a search for a fragment's poses with the learned potential PET-MAD (96 atoms): 520 s on 16 vCPUs (Intel Xeon).", "a search for a step's saddles with the learned potential PET-MAD (96 atoms): 594 s on 16 vCPUs (AMD EPYC).", "rev-vdW-DF2 search for a saddle and its ends in our DFT code, with the learned potential PET-MAD choosing the steps (96 atoms): 418 s on 16 vCPUs (AMD EPYC).", "rev-vdW-DF2 relaxation of a slab in our DFT code (84 atoms): 53 s on 16 vCPUs (Intel Xeon).", "rev-vdW-DF2 single point on a slab in our DFT code, with a search for lower electronic states, 3 runs (84 to 96 atoms): 25 to 516 s each on 16 vCPUs (AMD EPYC, Intel Xeon).", "r²SCAN+rVV10 single point on a slab in our DFT code, with a search for lower electronic states, 2 runs (84 to 96 atoms): 214 to 259 s each on 16 vCPUs (Intel Xeon).", "optB88-vdW single point on a slab in our DFT code, with a search for lower electronic states, 2 runs (84 to 96 atoms): 37 to 54 s each on 16 vCPUs (AMD EPYC, Intel Xeon).", "RPBE single point on a slab in our DFT code, with a search for lower electronic states, 2 runs (84 to 96 atoms): 31 to 58 s each on 16 vCPUs (AMD EPYC, Intel Xeon).", "searches for saddles and their ends with a learned potential, and not DFT (96 atoms): 7 s on one shared H100.", "rev-vdW-DF2 force constants of an adsorbate by finite differences in our DFT code, 2 runs (96 atoms): 596 to 635 s each on 16 vCPUs (AMD EPYC, Intel Xeon)."]}